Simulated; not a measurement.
{"formula": "Sr2Pt3Ga4Ge", "space_group": "P-4m2", "property": "relaxed structure and formation energy", "method": {"name": "r²SCAN", "program": "our DFT code", "known_error": "On alloys and other crystals with few anions or none in our tests, it missed measured formation enthalpies by 0.05 eV per atom and volumes by 1.5% on average. Its competing phases and elements may have used any of our builds. Put on one zero, their energies agreed within 0.13 meV per atom in nine of ten, but about one magnetic run in fifty ended in another state."}, "notes": ["A learned potential took the relaxation's first steps, and DFT finished it. No distortion of lower symmetry was looked for, except any that an order of spins or orbitals brings, so the crystal may be unstable against one.", "The values with spin–orbit coupling rest on a further run, with no atom moved. All the others leave it out. In our tests on six compounds, our DFT code and VASP differed by 0.01 eV per atom on average in the coupling's effect on the formation energy.", "The hull is built from a list of measured and predicted phases of these elements, in the same method. Most of those were relaxed by a learned potential and then loosely by DFT, which in a few left the potential's cell as it was.", "In our tests the cohesive energies of 22 transition metals missed by 0.4 eV per atom on average, and a compound carries its elements' errors in proportion.", "The states at the Fermi level are averaged over about 0.1 eV.", "A label such as Pt1 counts that element's sites, in the structure's order.", "The formation energy is relative to fcc Sr (ferromagnetic in r²SCAN, unlike the real metal; the moments lower that metal by about 8 meV per Sr atom), fcc Pt, α-Ga and diamond Ge.", "Our list of phases has no other structure of this formula, so none was compared."], "values": {"formation_energy_eV_per_atom": -0.807, "energy_above_hull_meV_per_atom": 38, "cohesive_energy_eV_per_atom": 4.39, "band_gap_eV": 0.0, "states_at_fermi_level_per_eV_per_atom": 0.47, "unenhanced_sommerfeld_coefficient_mJ_per_K2_per_mol_of_atoms": 1.12, "density_g_per_cm3": 9.2, "volume_Å3_per_atom": 20.08, "magnetic_order": "none", "formation_energy_with_spin_orbit_eV_per_atom": -0.788, "band_gap_with_spin_orbit_eV": 0.0, "states_at_fermi_level_with_spin_orbit_per_eV_per_atom": 0.43, "dimensions_of_bonding": 3, "is_polar": false, "nearest_neighbours_Å": {"Pt–Ga": 2.51, "Ga–Ge": 2.61, "Sr–Ga": 3.32}, "neighbours": {"Sr": "8 Ga (4 at 3.32 and 4 at 3.41 Å), 6 Pt (4 at 3.37 and 2 at 3.40 Å) and 2 Ge at 3.40 Å", "Pt1": "4 Ga at 2.61 Å, 4 Ge at 3.10 Å and 4 Sr at 3.40 Å [distorted cuboctahedron]", "Pt2": "5 Ga (1 at 2.51 and 4 at 2.55 Å) and 4 Sr at 3.37 Å", "Ga1 and Ga2": "4 Pt at 2.55 Å, 4 Ga at 3.10 Å and 4 Sr at 3.41 Å", "Ga3": "3 Pt (1 at 2.51 and 2 at 2.61 Å), 2 Ge at 2.61 Å and 4 Sr at 3.32 Å", "Ge": "4 Ga at 2.61 Å, 4 Pt at 3.10 Å and 4 Sr at 3.40 Å [distorted cuboctahedron]"}, "lowest_mixture_of_other_formulas": [{"formula": "Sr2Pt3Ga5", "space_group": "Ibam", "share_of_atoms": 0.4, "formation_energy_eV_per_atom": -0.857, "structure_is_from": "Alexandria"}, {"formula": "SrPt3Ga5", "space_group": "Pnma", "share_of_atoms": 0.36, "formation_energy_eV_per_atom": -0.788, "structure_is_by_analogy": true}, {"formula": "Sr2PtGe3", "space_group": "Fmmm", "share_of_atoms": 0.12, "formation_energy_eV_per_atom": -0.827, "structure_is_from": "Alexandria"}, {"formula": "SrPtGe", "space_group": "P2_13", "share_of_atoms": 0.12, "formation_energy_eV_per_atom": -0.996, "structure_is_from": "the Materials Project"}], "energy_above_that_mixture_meV_per_atom": 38}, "structure": {"cell": {"a": 4.384, "c": 10.447}, "sites": [["Sr", "2g", 0, 0.5, 0.2494], ["Pt", "1a", 0, 0, 0], ["Pt", "2g", 0, 0.5, 0.6244], ["Ga", "1c", 0.5, 0.5, 0.5], ["Ga", "1d", 0, 0, 0.5], ["Ga", "2g", 0, 0.5, 0.865], ["Ge", "1b", 0.5, 0.5, 0]], "relaxed_in": "r²SCAN", "before_relaxation": {"source": "a calculated one from the Alexandria database", "space_group": "P-4m2", "cell": {"a": 4.428, "c": 10.541}, "sites": [["Sr", "2g", 0, 0.5, 0.2479], ["Pt", "1a", 0, 0, 0], ["Pt", "2g", 0, 0.5, 0.6253], ["Ga", "1c", 0.5, 0.5, 0.5], ["Ga", "1d", 0, 0, 0.5], ["Ga", "2g", 0, 0.5, 0.8658], ["Ge", "1b", 0.5, 0.5, 0]]}}, "notes_on_the_results": {"notes": ["No lower state came from starting with parallel spins."]}, "run_times": {"relaxation_and_ground_state": ["The learned potential PET-MAD, first guess at the structure, which DFT may not use (10 atoms): 14 s on 4 vCPUs (AMD EPYC).", "Our DFT code, r²SCAN single point, 5 runs (10 atoms): from 15 s (192 k-points, light settings) to 27 s (432 k-points) on 4 vCPUs (AMD EPYC), summing to 1.9 min.", "Our DFT code, r²SCAN relaxation, 2 runs (10 atoms): 15 s (196 k-points, 5 steps) and 16 s (432 k-points, 4 steps) on 16 vCPUs (AMD EPYC).", "Our DFT code, r²SCAN single point with band energies (10 atoms, 256 k-points, bands at 115 k-points): 15 s on 16 vCPUs (AMD EPYC).", "Our DFT code, r²SCAN single point with density of states (10 atoms, 147 k-points, 1,176-point k-mesh for the density of states): 15 s on 16 vCPUs (AMD EPYC).", "Our DFT code, r²SCAN+SOC single point with density of states (10 atoms, 147 k-points, 1,176-point k-mesh for the density of states): 41 s on 16 vCPUs (AMD EPYC).", "Together these used 36 vCPU-minutes."]}}